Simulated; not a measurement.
{"formula": "NiAuGa4", "space_group": "P4/mmm", "property": "plasma frequency and Fermi velocity", "method": {"name": "r²SCAN", "program": "The DFT code and BoltzTraP2 26.3.1", "known_error": "In our tests on 28 metals, its plasma frequencies missed the measured ones by 13% in the median and were mostly too high, most of all in the magnets Fe and FeSn, at 1.7 and 2.6 times the measured."}, "notes": ["BoltzTraP2 interpolated the bands from 486 irreducible k-points. The sums over the Fermi surface are at 300 K, without spin–orbit coupling. The plasma frequency is Drude's, unscreened. All electrons are taken to have one mean free path λ, which isn't calculated. Correlations that make electrons heavier are left out."], "structure": {"cell": {"a": 4.008, "c": 6.237}, "sites": [["Ni", "1a", 0, 0, 0], ["Au", "1d", 0.5, 0.5, 0.5], ["Ga", "4i", 0, 0.5, 0.2188]], "relaxed_in": "r²SCAN", "starting_structure": "a calculated one from the Alexandria database"}, "values": {"plasma_frequency_eV": 7.03, "rms_fermi_velocity_1e5_m_per_s": 9.8, "resistivity_times_mean_free_path_1e-16_ohm_m2": 10.3, "lowest_plasma_frequency_eV": 5.96, "highest_plasma_frequency_eV": 7.5, "resistivity_times_mean_free_path_along_best_axis_1e-16_ohm_m2": 9.2, "resistivity_times_mean_free_path_along_worst_axis_1e-16_ohm_m2": 13.7}, "ground_state": {"method": "r²SCAN", "program": "dft", "energy_above_hull_meV_per_atom": 9, "magnetic_order": "none"}, "notes_on_the_results": {"notes": ["The plasma frequency is 7.50 eV in the ab plane and 5.96 along c, with a root mean square of 7.03. On their own k-mesh, these sums have 0.33 states per eV and atom at the Fermi level.", "The resistivity times λ is 9.20 × 10⁻¹⁶ Ω m² in the ab plane and 13.7 along c, with a harmonic mean of 10.3."]}, "run_times": {"this_property": ["r²SCAN single point with band energies, 4 runs (6 atoms, 490 k-points): from 12 s (bands at 84 k-points) to 21 s (bands at 320 k-points) on 4 vCPUs (AMD EPYC), summing to 68 s.", "r²SCAN single point with band energies (6 atoms, 490 k-points, bands at 486 k-points): 8 s on 16 vCPUs (AMD EPYC).", "BoltzTraP2, band interpolation and Boltzmann transport, 3 runs (6 atoms): from 8 s (5 bands, 486 irreducible k-points) to 10 s (5 bands, 196 irreducible k-points) on 4 vCPUs (AMD EPYC), summing to 28 s.", "Together these used 8.5 vCPU-minutes."]}}